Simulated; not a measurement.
{"formula": "Zr3Al3C5", "space_group": "P6_3/mmc", "property": "dilute substitutional solute", "of": {"solute": "O", "on_the_site_of": "C"}, "method": {"name": "r²SCAN supercell, relaxed in a fixed cell and corrected for its strain", "program": "dft", "known_error": "In pure non-magnetic metals, plain r²SCAN missed 22 measured heats of solution by 0.13 eV on average and up to 0.5, 32 changes of volume by 0.6 Å³ and up to 3.8, with transition metals' the worst, and 18 bindings with a vacancy by 0.07 eV and up to 0.2, and all three heats at saturation were 0.3 to 0.7 eV too high; no compound was checked."}, "notes": ["One atom of O took the place of one of C in a supercell of 154 atoms that repeats every 8.9 Å, and the atoms were relaxed in the fixed cell. Each of three unlike sites was calculated.", "An element's sites are numbered in the order in which the structure lists them."], "caution": "Some of these results are doubtful; see the notes after them.", "values": {"replaces": "C", "site": ["C", "4f", "1/3", "2/3", 0.0502], "heat_of_solution_from_its_element_eV": -4.2, "chemical_potential_of_the_replaced_atom_for_that_heat_from_its_element_eV": -0.48, "heat_of_solution_at_saturation_eV": 1.19, "change_of_volume_Å3_per_solute_atom": -1.3}, "structure": {"cell": {"a": 3.348, "c": 27.638}, "sites": [["Zr", "2a", 0, 0, 0], ["Zr", "4f", "1/3", "2/3", 0.5955], ["Al", "2b", 0, 0, 0.25], ["Al", "4f", "1/3", "2/3", 0.1774], ["C", "2c", "1/3", "2/3", 0.25], ["C", "4e", 0, 0, 0.1525], ["C", "4f", "1/3", "2/3", 0.0502]], "relaxed_in": "r²SCAN", "starting_structure": "a calculated one from the Materials Project"}, "ground_state": {"method": "r²SCAN", "program": "dft", "energy_above_hull_meV_per_atom": 0, "magnetic_order": "none"}, "notes_on_the_results": {"notes": ["Its heat of solution on C3 is −4.20 eV, counted from O₂ molecules, so dissolving it gives off heat. That is for the growth of the host that favours the solute most, with a chemical potential, counted from the element at 0 K, of −0.48 eV for C, in equilibrium with solid Zr₄Al₃C₆ from the Materials Project and solid ZrAl₃ from the Materials Project. The heat would be −3.64 eV on C2 and −3.49 eV on C1. At saturation the heat on C3 is 1.19 eV, with chemical potentials, counted from the elements at 0 K, of −5.39 eV for O and −0.48 eV for C, in equilibrium with solid Zr₄Al₃C₆ from the Materials Project, solid Al₂O₃ from the Materials Project and solid ZrAl₃ from the Materials Project. The higher the heat at saturation, the less dissolves there. The other elements' sites weren't calculated, and may be cheaper.", "With the O on C3, relaxing moves the nearest atoms: 6 Zr by 0.06 Å outwards. The O ends 0.04 Å off the site, and as nearest neighbours has 6 Zr at 2.35 to 2.46 Å. By the cell's stress and the host's bulk modulus, each atom of O would shrink the crystal by 1.3 Å³, or 11% of a mean atom's volume. This state has no moments, and no run started with one on the solute.", "On C2 the O would change the volume by +0.8 Å³, and has 3 Al at 2.02 Å. On C1 it would change the volume by +0.8 Å³, and has 5 Al at 2.00 to 2.34 Å.", "No site between the atoms was calculated. Each cell was relaxed again after the O had been pushed 0.3 Å off its place, so that no symmetry could hold it. That lowered the cell's energy by 0.25 eV for the lone O on C1, and the results above are for that form. A lower form may still have been missed. Zero-point motion and the entropy of vibrations are left out."]}, "run_times": {"this_property": ["Choice of a supercell, 2 runs: 1 to 2 s each on 16 vCPUs (AMD EPYC).", "r²SCAN single point (22 atoms, 1,029 k-points): 69 s on 16 vCPUs (AMD EPYC).", "r²SCAN single point, 13 runs: from 71 s (154 atoms, 9 k-points, spin-polarised) to 14 min (154 atoms, 147 k-points) on 16 vCPUs (AMD EPYC), summing to 61 min.", "r²SCAN relaxation in a fixed cell, 10 runs (154 atoms, 9 k-points): from 45 s (5 steps) to 2.3 min (7 steps) on 16 vCPUs (AMD EPYC), summing to 14 min.", "Together these used 20 vCPU-hours.", "Its runs, timed or not, include those on the perfect crystal, but not any shared ones behind its elements' energies and its competing phases."]}}